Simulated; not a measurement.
{"material": "amorphous Ge₁₈Se₅₀Te₃₂", "nominal_atomic_percent": {"Ge": 18.0, "Se": 50.0, "Te": 32.0}, "how_its_cells_were_made": "A learned potential (a NEP) cooled 6 melts of about 100 atoms (starting temperature 1200 K) at 0.7 K/ps, under 0.3 GPa, and another, PET-MAD, annealed them. VASP, in r²SCAN+rVV10 without spin, then relaxed each glass's atoms and volume at 0 K. The melts were cooled under a load, which was chosen to bring six trial glasses near their measured densities. So fast a quench leaves more disorder than a real glass has, and the composition may really crystallise or unmix.", "cell": "Number 3 of 5. One cell's values scatter about the glass's.", "atoms_in_the_cell": {"Ge": 18, "Se": 50, "Te": 32}, "structure": {"method": "A learned potential's quench, last relaxed in r²SCAN+rVV10 by our DFT code.", "cubic_cell_side_angstrom": 14.804, "positions_angstrom": {"Ge": [[0.16, 4.11, 10.01], [4.5, 13.97, 3.58], [6.06, 1.58, 1.29], [6.47, 10.52, 7.83], [6.18, 10.78, 11.43], [4.32, 4.79, 1.43], [7.94, 0.13, 4.37], [13.37, 2.75, 6.76], [6.41, 5.52, 9.28], [11.92, 14.14, 8.4], [12.0, 12.17, 14.11], [3.9, 3.53, 8.87], [8.91, 12.49, 9.63], [9.91, 1.46, 6.3], [12.75, 10.26, 2.21], [9.64, 6.8, 10.63], [11.34, 7.33, 3.59], [3.36, 11.53, 6.04]], "Se": [[11.17, 11.85, 3.01], [14.66, 6.3, 9.13], [10.93, 12.0, 8.39], [5.97, 6.03, 6.99], [7.22, 12.78, 7.98], [6.54, 13.04, 4.43], [5.26, 10.13, 5.83], [7.59, 1.89, 5.94], [8.22, 0.94, 2.12], [2.21, 0.44, 11.12], [11.25, 3.28, 5.61], [2.23, 13.99, 13.13], [3.9, 1.18, 4.72], [8.06, 8.76, 7.39], [4.51, 7.12, 1.77], [11.62, 10.99, 12.09], [8.97, 14.48, 11.01], [3.61, 13.37, 7.54], [4.9, 10.03, 9.55], [2.87, 12.26, 3.8], [2.21, 8.57, 11.67], [9.92, 6.56, 12.94], [2.41, 6.25, 4.31], [0.11, 2.55, 4.78], [13.91, 11.41, 0.48], [13.02, 5.71, 3.66], [5.73, 3.42, 2.76], [10.38, 2.85, 14.45], [10.16, 14.34, 4.95], [1.65, 2.77, 8.7], [5.61, 12.97, 12.08], [4.19, 5.48, 10.16], [1.87, 4.98, 6.18], [4.91, 3.94, 6.7], [4.61, 14.48, 1.27], [11.4, 8.94, 5.42], [13.1, 2.75, 9.51], [10.18, 4.86, 9.36], [14.45, 9.86, 3.76], [10.24, 1.03, 8.63], [1.82, 9.84, 6.7], [8.51, 10.57, 10.95], [13.23, 14.67, 6.58], [7.33, 7.42, 10.35], [14.7, 8.69, 11.45], [0.48, 4.56, 12.36], [12.45, 14.43, 13.53], [9.12, 6.49, 3.66], [13.29, 14.21, 10.45], [11.5, 8.4, 1.44]], "Te": [[13.8, 12.16, 4.99], [10.46, 0.31, 0.27], [12.38, 5.78, 12.73], [11.66, 2.89, 11.94], [14.17, 5.64, 6.73], [1.88, 4.38, 2.4], [0.69, 0.08, 1.63], [2.81, 11.15, 0.33], [7.83, 13.65, 13.15], [0.93, 13.81, 9.47], [9.52, 4.14, 2.67], [11.32, 8.38, 9.42], [2.51, 11.39, 12.44], [6.1, 2.08, 13.59], [3.04, 7.4, 14.43], [1.94, 2.11, 0.23], [9.84, 11.89, 0.78], [14.5, 11.04, 7.41], [5.99, 9.0, 13.4], [14.27, 2.47, 13.45], [10.78, 6.55, 7.4], [13.9, 11.59, 11.13], [8.99, 9.8, 5.21], [13.62, 8.25, 13.76], [13.5, 1.26, 3.07], [5.27, 1.61, 9.89], [7.59, 3.19, 9.51], [11.96, 4.33, 1.47], [5.59, 10.83, 0.56], [4.48, 4.44, 13.67], [2.11, 0.22, 6.24], [0.59, 6.38, 0.64]]}}, "density": {"method": "The volume that VASP's r²SCAN+rVV10 gave after the learned potential's quench.", "known_error": "It was about 4% under the measured density in 32 chalcogenide glasses and films.", "g_per_cm3": 4.78}, "thermal_conductivity": {"method": "Calculated by the harmonic theory of Allen and Feldman, in r²SCAN+rVV10 without spin, by our plane-wave PAW DFT code. That relaxed the cell's atoms again at its volume, to 0.003 eV/Å, and found its force constants by perturbation theory, at 300 eV and Γ. They were interpolated to 4×4×4 wavevectors. The long-ranged forces of the Born charges are left out in this cell, where the filled and empty levels at that k-point, which may be a defect's, lie within 0.5 eV, and the levels there are smeared by 0.05 eV. A mode's diffusivity sums its couplings to the others by the heat flux, and we gave that sum's delta function a Gaussian's standard deviation of 0.34 meV, which is four spacings of the lower half of the modes. The modes have Bose–Einstein statistics, and the structure is frozen at every temperature. Anharmonicity, the long free paths of sound waves, any electrons' heat and a film's interfaces are left out.", "known_error": "It usually reads low, and it failed its check on changes. For about 35 chalcogenide glasses and films at room temperature, it gave a median of about 0.75 of the measured value, and 0.6 to 1.15 for eight in ten. Most bulk selenides read about 0.7, as did Ge₂Sb₂Te₅, the best-measured film, while one laboratory's films and two Te-rich glasses mostly read high. It followed the changes among bulk Ge–Ga–Se glasses, but among like tellurides it did worse than assuming none. Other temperatures are unchecked, and many such glasses soften or crystallise below 600 K.", "cautions": ["Some of these results are doubtful; see the notes after them."], "at_300_k_w_per_m_k": 0.133, "along_x_y_and_z_at_300_k_w_per_m_k": [0.13, 0.134, 0.135], "by_temperature_w_per_m_k": {"100 K": 0.124, "150 K": 0.129, "200 K": 0.132, "250 K": 0.133, "300 K": 0.133, "400 K": 0.134, "500 K": 0.134, "600 K": 0.134}, "notes_on_the_results": {"cautions": ["In this cell, some interpolated modes away from Γ are imaginary, and are left out.", "In this cell, halving or doubling the Gaussian changes the value at 100 K by 11%."]}}, "notes_on_the_results": {"remarks": ["One melt gave no relaxation. The relaxation stalled."]}, "run_times": ["r²SCAN+rVV10 relaxation, perturbation theory and Allen–Feldman sums in our DFT code (100 atoms): 2,532 s on 16 vCPUs (AMD EPYC)."]}